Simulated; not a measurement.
{"formula": "As2Se3", "space_group": "C2/m", "property": "a dopant's or impurity's charge states, levels and formation energy", "of": {"defect": "Sr on As's site", "site": ["As", "4i", 0.1153, 0, 0.4327]}, "series": ["Guests on As's site in As2Se3 (C2/m)", "Sr on As's site in different crystals"], "results": {"r²SCAN+rVV10": {"method": {"name": "r²SCAN+rVV10 supercell at one k-point, searched from several starting structures in PBEsol, corrected for its size, and set against HSE06's band edges, with the energies of the states that are stable or nearly so from a larger supercell of 100 atoms at four k-points", "program": "VASP 6.6.1 for the supercells and the alignment of the band edges, and our DFT code for the host's permittivities, gap in HSE06 and competing phases, with our own scripts for the search, the relaxations and the size correction", "known_error": "As it's run here, 23 levels of single acceptors were 0.20 eV from measured ones on average, or 48% of their mean depth, and mostly too deep. It gave no value for 1 more, which may be the harder ones. For impurities of all sorts it missed our pass mark in Ge, since it lacked over a fifth of the levels and it often mistook the change from one guest to another: 29 levels were 24% of the gap off on average, and mostly too high. The tests of the method as it's run here weren't blind: the calculation, and our rules for which values count, were refined after results on those cases had been seen, though nothing was fitted to them. With earlier builds and no larger supercell, a blind test missed our pass mark on 15 acceptors, whose depths were 0.20 eV from measured ones on average (75% of the mean depth), and mostly too large. Formation energies were checked only for 8 interstitial 3d metals in Si, and were 0.43 eV (16%) from measured ones on average, and mostly too low.", "formation_energies": "They are VASP's, all lowered by 0.02 eV, which is our DFT code's difference from it on single points at a charge of −1, each with its own elements. That is because VASP's PAW files here are lighter."}, "values": {"host_band_gap_in_HSE06_eV": 1.06, "stable_charges": [0, -1], "transition_levels": [{"charges": "0/-1", "rests_on": "a hydrogen-like model with r²SCAN's band mass", "above_valence_band_eV": 0.0, "below_conduction_band_eV": 1.06, "kind": "shallow acceptor"}], "formation_energy_with_fermi_level_at_valence_band_top_eV": {"+1": 1.26, "0": 1.13, "-1": 1.13}, "formation_energy_with_fermi_level_in_mid_gap_eV": 0.6, "growth_for_these_energies": {"favours_the_defect": "most", "chemical_potentials_from_elements_at_0_K_eV": {"Sr": -4.83, "As": -0.31}, "in_equilibrium_with": ["solid SrAsSe₃ (structure by analogy)"]}}, "bader_charges": {"method": "Bader's partition of r²SCAN+rVV10's density in our DFT code, on VASP's structures and spins, in units of e. They are usually much smaller than formal charges.", "by_the_cell's_charge": {"−1": {"guest": 1.46, "atom_that_it_replaces": 0.54, "nearest_neighbours": [{"element": "As", "count": 1, "mean_charge": 0.46, "in_the_perfect_crystal": 0.54}, {"element": "Se", "count": 7, "mean_charge": -0.57, "in_the_perfect_crystal": -0.39}]}}}, "second_code": {"method": "Our DFT code repeated the stable states in r²SCAN+rVV10 as single points on VASP's structures and spins, with its own PAW files and its own energies of the elements. It then searched each for a lower electronic state, with the spin free and the atoms held. The structures, the band edges, any change in a larger supercell and any hydrogen-like estimate are taken from the first calculation, so those aren't checked.", "formation_energy_from_the_elements_in_mid_gap": {"VASP_eV": -3.89, "dft_eV": -3.92, "difference_as_percent": -0.6}, "search_by_charge": {"−1": "It found no state more than 0.05 eV lower."}}}, "HSE06": {"method": {"name": "HSE06 supercell at one k-point, with the atoms relaxed from where r²SCAN+rVV10 left them after a search in PBEsol, and also from where the other hybrid did, and corrected for its size, with r²SCAN+rVV10's changes of energy in a larger supercell of 100 atoms at four k-points", "program": "Our DFT code, after the semilocal runs in VASP 6.6.1, with our own scripts for the search, the relaxations and the size correction", "known_error": "As it's run here, 22 levels of single acceptors were 0.12 eV from measured ones on average, or 29% of their mean depth. It gave no value for 2 more, which may be the harder ones. For impurities of all sorts it missed our pass mark in Ge, since it lacked over a fifth of the levels and it often mistook the change from one guest to another: 30 levels were 24% of the gap off on average, and mostly too high. The tests of the method as it's run here weren't blind: the calculation, and our rules for which values count, were refined after results on those cases had been seen, though nothing was fitted to them."}, "values": {"host_band_gap_eV": 1.02, "stable_charges": [1, -1], "further_charges_may_be_stable": true, "transition_levels": [{"charges": "+1/-1", "above_valence_band_eV": 0.08, "below_conduction_band_eV": 0.94}]}}, "DD-RSH-CAM": {"method": {"name": "DD-RSH-CAM supercell at one k-point, with the atoms relaxed from where r²SCAN+rVV10 left them after a search in PBEsol, and also from where the other hybrid did, and corrected for its size, with r²SCAN+rVV10's changes of energy in a larger supercell of 100 atoms at four k-points", "program": "Our DFT code, after the semilocal runs in VASP 6.6.1, with our own scripts for the search, the relaxations and the size correction", "known_error": "As it's run here, 20 levels of single acceptors were 0.53 eV from measured ones on average, or 122% of their mean depth, and mostly too deep. We count that as a miss. It gave no value for 4 more, which may be the harder ones. For impurities of all sorts it missed our pass mark in Ge, since it lacked over a fifth of the levels and it often mistook the change from one guest to another: 30 levels were 23% of the gap off on average, and mostly too high. The tests of the method as it's run here weren't blind: the calculation, and our rules for which values count, were refined after results on those cases had been seen, though nothing was fitted to them."}, "values": {"host_band_gap_eV": 0.94, "stable_charges": [0, -1], "transition_levels": [{"charges": "0/-1", "rests_on": "a hydrogen-like model with r²SCAN's band mass", "above_valence_band_eV": 0.0, "below_conduction_band_eV": 0.94, "kind": "shallow acceptor"}]}}}, "agreement": "The functionals r²SCAN+rVV10, HSE06 and DD-RSH-CAM agree that this defect can turn negative (an acceptor level), but not on whether it can also turn positive (a donor level): in r²SCAN+rVV10 and DD-RSH-CAM it is stable at a charge of 0 and −1; in HSE06 at +1 and −1. A level counts here however deep it is, and needn't dope the crystal. Further charges may be stable in HSE06. The one level that can be compared is (0/−1): r²SCAN+rVV10 and DD-RSH-CAM make it shallow by the same hydrogen-like model, and differ by under 1% of the gap. These results aren't independent: the hybrids start from r²SCAN+rVV10's structures and spins, or from each other's, and try no other charge, and r²SCAN+rVV10 takes HSE06's band edges.", "formation_energy_from_the_elements_in_mid_gap": {"about": "The guest comes from its element at 0 K, and any atom that it replaces returns to its own, so no compound limits their chemical potentials. The Fermi level is in the middle of HSE06's gap, and each method has its own lowest charge there. The elements have r²SCAN's structures and magnetic orders in each method, but for weak moments and moves worth under 0.05 eV, and any change that r²SCAN found in a larger supercell is added in each. Unless it's noted otherwise, the r²SCAN and rev-vdW-DF2 values are VASP's, shifted by our DFT code's difference from it on single points in r²SCAN. The HSE06 value comes from the same code and supercells as its levels, with no dispersion forces. The rev-vdW-DF2 value comes from single points in VASP on r²SCAN's structures and spins, at each charge within 0.5 eV of the lowest in r²SCAN. HSE06's and rev-vdW-DF2's formation energies haven't been checked against measurements.", "r²SCAN+rVV10": {"program": "VASP, shifted towards our DFT code", "charge": -1, "energy_eV": -3.92}, "HSE06": {"program": "our DFT code", "charge": -1, "energy_eV": -3.71, "by_charge_with_fermi_level_at_valence_band_top_eV": {"+1": -3.36, "−1": -3.19}}, "rev-vdW-DF2": {"program": "VASP, shifted towards our DFT code", "charge": -1, "energy_eV": -3.22}, "agreement": {"on_the_sign": "they agree", "spread_eV": 0.7, "spread_as_percent_of_the_mean_size": 19}}, "explaining_quantities": {"about": "These are for the first supercell, and the charges that came out stable, except those whose energy is only an estimate. Each functional relaxes from the last one's structure, and stops once it's predicted to gain under 8 meV more (16 in r²SCAN, after its first step), so distances may be a few hundredths of an Å off its own minimum, or still the last one's. One k-point can split bonds that should be equal, by as much as 6% for a soft centre in a narrow gap, and so a splitting of that size doesn't show a real distortion. A guest's move off its site may be false too. Orbitals are Kohn–Sham ones at the supercell's one k-point, which misses the band edges, and count from that functional's own valence-band top with no correction for the cell's charge, so they aren't transition levels. The nearest atoms needn't all be bonded.", "host_band_edges_on_r²SCAN+rVV10's_structure_with_the_mean_potentials_aligned": {"r²SCAN+rVV10": {"valence_band_top_eV": 0.0, "conduction_band_bottom_eV": 0.74}, "HSE06": {"valence_band_top_eV": -0.15, "conduction_band_bottom_eV": 0.91}}, "host_static_permittivity_in_r²SCAN_principal_values": [13.2, 77.5, 100.7], "r²SCAN+rVV10": {"moments_and_shares": "within VASP's atomic spheres", "nearest_atoms_of_the_replaced_atom_Å": {"Se": [2.4, 2.51, 2.51]}, "by_charge": {"-1": {"nearest_atoms_Å": {"Se": [3.02, 3.04, 3.04, 3.07, 3.07, 3.26, 3.26], "As": [3.22]}, "guest_off_its_site_Å": 0.74, "largest_move_of_a_host_atom_Å": 0.36, "the_cell's_moment_μB": 0, "highest_filled_orbital": {"eV": -0.14, "percent_on_the_guest": 1}, "lowest_empty_orbital": {"eV": 1.19, "percent_on_the_guest": 1}}}}, "HSE06": {"moments_and_shares": "Hirshfeld's and Voronoi's, in our DFT code", "nearest_atoms_of_the_replaced_atom_Å": {"Se": [2.38, 2.49, 2.49]}, "by_charge": {"+1": {"nearest_atoms_Å": {"Se": [3.06, 3.07, 3.09, 3.17, 3.17, 3.19, 3.19], "As": [3.08, 3.81]}, "guest_off_its_site_Å": 1.06, "largest_move_of_a_host_atom_Å": 0.79, "the_cell's_moment_μB": 0, "highest_filled_orbital": {"eV": -0.2, "percent_on_the_guest": 1}, "lowest_empty_orbital": {"eV": 1.36, "percent_on_the_guest": 1}}, "-1": {"nearest_atoms_Å": {"Se": [3.02, 3.05, 3.05, 3.06, 3.06, 3.27, 3.27], "As": [3.25]}, "guest_off_its_site_Å": 0.73, "largest_move_of_a_host_atom_Å": 0.37, "the_cell's_moment_μB": 0, "highest_filled_orbital": {"eV": -0.18, "percent_on_the_guest": 1}, "lowest_empty_orbital": {"eV": 1.55, "percent_on_the_guest": 1}}}}, "DD-RSH-CAM": {"moments_and_shares": "Hirshfeld's and Voronoi's, in our DFT code", "nearest_atoms_of_the_replaced_atom_Å": {"Se": [2.39, 2.5, 2.5]}, "by_charge": {"-1": {"nearest_atoms_Å": {"Se": [3.02, 3.05, 3.05, 3.06, 3.06, 3.27, 3.27], "As": [3.26]}, "guest_off_its_site_Å": 0.73, "largest_move_of_a_host_atom_Å": 0.39, "the_cell's_moment_μB": 0, "highest_filled_orbital": {"eV": -0.17, "percent_on_the_guest": 1}, "lowest_empty_orbital": {"eV": 1.47, "percent_on_the_guest": 1}}}}}, "structure": {"host": {"relaxed_in": "r²SCAN+rVV10", "relaxed_by": "our DFT code", "cell": {"a": 13.681, "b": 3.733, "c": 9.505, "beta": 94.74}, "sites": [["As", "4i", 0.1153, 0, 0.4327], ["As", "4i", 0.2954, 0, 0.8623], ["Se", "4i", 0.131, 0, 0.966], ["Se", "4i", 0.2728, 0, 0.3345], ["Se", "4i", 0.4666, 0, 0.7111]], "starting_structure": "a measured one from the Crystallography Open Database"}, "defect_in_r²SCAN+rVV10": {"supercell_vectors_Å": [[-0.808, 0.0, 9.471], [6.841, -9.333, 0.016], [6.841, 9.333, 0.016]], "the_16_nearest_atoms_from_the_guest_by_charge_Å": {"-1": [["Se", 2.55, 0.0, -1.62], ["Se", 1.73, 1.92, 1.6], ["Se", 1.73, -1.93, 1.6], ["Se", -0.75, 2.07, -2.14], ["Se", -0.75, -2.07, -2.14], ["As", -3.18, 0.0, 0.51], ["Se", -1.9, 1.84, 1.9], ["Se", -1.9, -1.85, 1.9], ["As", 0.18, 3.78, -0.76], ["As", 0.17, -3.79, -0.76], ["As", 1.74, 1.77, -3.22], ["As", 1.74, -1.77, -3.22], ["As", 2.45, 0.0, 3.61], ["As", 3.97, 1.85, 0.71], ["As", 3.97, -1.86, 0.71], ["Se", 0.1, 0.0, 4.5]]}}}, "notes": {"on all the methods": ["Charges from +1 to −1 were calculated, in a supercell of 50 atoms whose images lie 9.5 Å apart. There, at one mean-value k-point, away from Γ, VASP relaxed 51 defect structures with PBEsol, and then, with r²SCAN+rVV10, the best at each charge that the defect held. A relaxation stops, often at its first step in the second functional, once it is predicted to gain under 4 meV more in the first or 8 meV in the second (16 after its first step), and that gain is counted. One that runs out of steps may have up to 50 meV left. The size correction (after Kumagai and Oba) uses a static permittivity of 13 to 101 by axis. Of the structures in PBEsol, 16 began from random distortions on the reported site, at charges of +1 and −1, and nine of these came to no usable end. Where PBEsol left other forms near the best there, the lowest few were relaxed in r²SCAN+rVV10 too. Last, one in PBEsol began from the best structure of a nearby charge. That stage, with its finds carried to nearby charges, lowered the first supercell's own state by 0.13 eV at +1. Since the first supercell's size can decide between close structures, one more of them, at a charge of +1, was relaxed in r²SCAN+rVV10 in a larger one too. No clearly lower state came of that. Each of two sites of As had its own search through the charges. The numbers here are for the site As1, on which the defect costs least in r²SCAN+rVV10, to within 0.05 eV, at a charge of −1.", "The levels on the other site are only for information, and are from r²SCAN+rVV10's energies in the first supercell, counted from HSE06's valence-band top. On As2 it costs 0.42 eV more in mid-gap, and has (0/−1) shallow, under 0.01 eV from the valence-band top by a hydrogen-like model.", "Only the nearest neighbours are listed, so longer bonds may be left out.", "An element's sites are numbered in the order in which the structure lists them.", "Every value leaves out spin–orbit coupling, which in r²SCAN+rVV10 hardly changes the host's gap.", "The host was relaxed with its symmetry kept. On a coarser k-mesh that both codes took, VASP's gap with the supercell's PAW files differs from our DFT code's in HSE06 by −0.013 eV (−1.2%), and in DD-RSH-CAM by +0.009 eV (+0.9%).", "DD-RSH-CAM's share of exact exchange comes from the electronic permittivity in r²SCAN, and wasn't made self-consistent. Fitted to the screening in the random-phase approximation on r²SCAN's bands, its inverse range is 1.22 Å⁻¹.", "The search can still miss a lower structure. In 91 settled defects of a random sample, twelve further random starting structures at each charge that they held lowered the least energy at some Fermi level by over 0.1 eV in 11, in r²SCAN's first supercell. The median of those falls was 0.4 eV (17% of the gap), and the largest 1.9 eV. Counting unstable charges too, 27 of 424 states fell by over 0.1 eV. This record's values include no such further random structures.", "At a charge of +1, the stage with random starts replaced the search's earlier state, for a gain of under 0.5 eV. That earlier state may not have gone on to any larger supercell or hybrid, where it could be the lower. ", "To scale any error here, 0.1 eV is 9.4% of this crystal's gap in HSE06. The tests and other runs of ours that the methods' notes cite mostly used earlier builds of the programs."], "on r²SCAN+rVV10": ["Aligned by the mean electrostatic potential, HSE06's valence-band top lies 0.15 eV below r²SCAN+rVV10's, and its conduction-band bottom 0.17 eV above r²SCAN+rVV10's, whose gap is 0.74 eV with the supercell's settings. Unless it is said below, a deep level stays put while those edges move, so its depth changes by that edge's shift.", "With r²SCAN+rVV10, VASP also relaxed the states that are stable or nearly so in a larger supercell, of 100 atoms whose images lie 13.7 Å apart, and corrected them likewise. That changed their energies by +0.29 eV at +1 and +0.19 eV at −1. In that cell they and the perfect crystal were last relaxed with four k-points in place of one, which by itself changed their energies by up to 0.01 eV. The results include those changes, while the structures are the first cell's. Any other charge takes the change of the nearest one that was repeated. Counting from the valence-band top, the first cell alone gave (0/−1) shallow, under 0.01 eV from the valence-band top by a hydrogen-like model. A still larger cell might move the formation energy by up to as much again, either way.", "The level (0/−1) is shallow: no deeper state of its hole was found by a search that began in PBEsol, and a hydrogen-like model with a calculated band mass of 0.57 free-electron masses binds it by under 0.01 eV. No positive state was found to be stable in the gap (though the crossing (+1/−1) lies only 0.06 eV inside the valence band).", "At a charge of −1, it has 7 Se at 3.02 to 3.26 Å and 1 As at 3.22 Å, where As had 5 Se at 2.42 to 3.19 Å, and lies 0.7 Å off the site.", "At a charge of +1 it or the atoms near it can rearrange, but the best such structure that was found misses being stable by 0.13 eV where it comes nearest: it has 7 Se at 3.04 to 3.19 Å and 1 As at 3.13 Å, where As had 5 Se at 2.42 to 3.19 Å, and lies 1.0 Å off the site, and 2 Se atoms have moved 0.7 to 0.8 Å off their sites, and two Se have formed a bond of 2.42 Å.", "The chemical potentials rest on energies at 0 K in r²SCAN+rVV10, by our DFT code, of the elements, the host and any competing phases, each relaxed within its symmetry and searched for lower magnetic states in small cells. Those phases were picked from lists of known and predicted crystals by earlier calculations and learned potentials' estimates, so one may have been missed. Unmeasured cells that seem to be only the host with a little of the guest weren't counted.", "The formation energy depends only on the difference between the two chemical potentials, and other pairs may give the same.", "The potentials depend on a compound of which our lists have no measured structure. If it isn't really so stable, the defect would usually cost less."], "on HSE06": ["Our DFT code then relaxed the perfect cell and four of the defect's structures in HSE06, on the same lattice but without dispersion forces. The perfect cell's atoms moved by up to 0.03 Å, which gained 0.09 eV, and the defect's structures were given the same moves beforehand. The valence-band top and the gap of 1.02 eV are HSE06's by our DFT code for the crystal's own cell, whose atoms were relaxed likewise, but on a k-mesh and with its symmetry kept. That narrowed the gap by 0.04 eV.", "At each structure's end our DFT code searched for a lower electronic state, with the net spin free. The atoms were held in that search, so it can miss a state that is lower only once they have moved. For the states that count it found none more than 0.03 eV lower.", "At a charge of +1 the defect was also relaxed from the structure and spin that it has in DD-RSH-CAM, which gave no clearly lower state that it holds tightly.", "With r²SCAN+rVV10, VASP also relaxed the states that are stable or nearly so in a larger supercell, of 100 atoms whose images lie 13.7 Å apart, and corrected them likewise. That changed their energies by +0.29 eV at +1 and +0.19 eV at −1. In that cell they and the perfect crystal were last relaxed with four k-points in place of one, which by itself changed their energies by up to 0.01 eV. HSE06 wasn't run in that cell, and its energies at those charges are given the same changes. Any other charge takes the change of the nearest one that was repeated.", "As the Fermi level rises through the gap, the defect's charge goes from +1 to −1. (+1/−1) lies 0.08 eV above the valence-band top and 0.94 eV below the conduction-band bottom. It takes more than one electron at once, but there the charge 0 lies 0.08 eV higher by a hydrogen-like estimate, so near that a negative U isn't shown.", "Counting from the valence-band top, the study from r²SCAN+rVV10's energies, in HSE06's gap of 1.06 eV on r²SCAN's structure, has (0/−1) shallow, under 0.01 eV from the valence-band top by a hydrogen-like model.", "At a charge of −1, it has 7 Se at 3.02 to 3.27 Å and 1 As at 3.25 Å, where As had 5 Se at 2.40 to 3.19 Å, and lies 0.7 Å off the site. At a charge of +1, it has 7 Se at 3.06 to 3.19 Å and 1 As at 3.08 Å, where As had 5 Se at 2.40 to 3.19 Å, and lies 1.1 Å off the site, and 2 Se atoms have moved 0.7 to 0.8 Å off their sites, and two Se have formed a bond of 2.38 Å.", "In HSE06 some of the charge is in a band at a charge of 0, so that state is left out.", "The defect's own relaxation in HSE06 gained 0.14 eV at +1 and 0.03 eV at −1.", "A charge of 0 came out stable in r²SCAN, and here its energy is only an estimate, so the level that skips it may be false.", "The level (+1/−1) lies so near the valence-band top that the charge +1 may not be stable.", "This Sr has no valence electron left to give once the defect's charge is −1, so at +1 the further holes are on the host's atoms."], "on DD-RSH-CAM": ["Our DFT code then relaxed the perfect cell and four of the defect's structures in DD-RSH-CAM, on the same lattice but without dispersion forces. The perfect cell's atoms moved by up to 0.02 Å, which gained 0.05 eV, and the defect's structures were given the same moves beforehand. The valence-band top and the gap of 0.94 eV are DD-RSH-CAM's by our DFT code for the crystal's own cell, whose atoms were relaxed likewise, but on a k-mesh and with its symmetry kept. That narrowed the gap by 0.02 eV. DD-RSH-CAM's share of exact exchange falls from 100% at short range to 6% at long range, which is the inverse of the crystal's electronic permittivity, and is half way between at 0.4 Å.", "At each structure's end our DFT code searched for a lower electronic state, with the net spin free. The atoms were held in that search, so it can miss a state that is lower only once they have moved. For the states that count it found none more than 0.03 eV lower.", "At a charge of +1 the defect was also relaxed from the structure and spin that it has in HSE06, which gave no clearly lower state that it holds tightly.", "With r²SCAN+rVV10, VASP also relaxed the states that are stable or nearly so in a larger supercell, of 100 atoms whose images lie 13.7 Å apart, and corrected them likewise. That changed their energies by +0.29 eV at +1 and +0.19 eV at −1. In that cell they and the perfect crystal were last relaxed with four k-points in place of one, which by itself changed their energies by up to 0.01 eV. DD-RSH-CAM wasn't run in that cell, and its energies at those charges are given the same changes. Any other charge takes the change of the nearest one that was repeated.", "As the Fermi level rises through the gap, the defect's charge goes from 0 to −1. (0/−1) is shallow: no deeper state of its hole was found, and a hydrogen-like model with a calculated band mass of 0.57 free-electron masses binds it by under 0.01 eV. No positive state was found to be stable in the gap (though the crossing (+1/−1) lies only 0.02 eV inside the valence band).", "Counting from the valence-band top, the study from r²SCAN+rVV10's energies, in HSE06's gap of 1.1 eV, has (0/−1) shallow, under 0.01 eV from the valence-band top by a hydrogen-like model.", "At a charge of −1, it has 7 Se at 3.02 to 3.27 Å and 1 As at 3.26 Å, where As had 5 Se at 2.41 to 3.18 Å, and lies 0.7 Å off the site.", "At a charge of +1 it can rearrange, but the best such structure that was found misses being stable by 0.04 eV where it comes nearest: it has 7 Se at 3.04 to 3.20 Å and 1 As at 3.12 Å, where As had 5 Se at 2.41 to 3.18 Å, and lies 1.0 Å off the site, and 2 Se atoms have moved 0.7 to 0.8 Å off their sites, and two Se have formed a bond of 2.40 Å.", "In DD-RSH-CAM some of the charge is in a band at a charge of 0, so that state is left out.", "The defect's own relaxation in DD-RSH-CAM gained 0.05 eV at +1 and 0.02 eV at −1.", "These further numbers aren't settled. A state at a charge of 0 isn't counted, since some of the charge is in a band. If it is counted, then by DD-RSH-CAM's own states, at +1, 0 and −1, (0/−1) lies 0.06 eV inside the valence band. The energy of so spread a hole depends on the cell. At its one k-point, the perfect crystal's highest filled level lies 0.16 eV below the valence-band top, and the hole gains up to 0.10 eV by exchange with itself.", "A shallow level's depth isn't the hybrid's own, since the model takes the mass and permittivity that the study in r²SCAN used."]}, "run_times": ["HSE06 single point, with a search for lower states, in our DFT code (50 atoms): 231 s on 8 vCPUs (AMD EPYC).", "HSE06 relaxation, with a search for lower states, in our DFT code, 6 runs (50 atoms): 121 to 2,579 s each on 8 vCPUs (AMD EPYC, Intel Xeon).", "HSE06 band edges of the host in our DFT code (10 atoms): 22 s on 16 vCPUs (AMD EPYC).", "HSE06 relaxation of the host's own cell in our DFT code (10 atoms): 69 s on 8 vCPUs (AMD EPYC).", "HSE06 band edges of the host in our DFT code (10 atoms): 39 s on 8 vCPUs (AMD EPYC).", "DD-RSH-CAM single point, with a search for lower states, in our DFT code (50 atoms): 186 s on 8 vCPUs (AMD EPYC).", "DD-RSH-CAM relaxation, with a search for lower states, in our DFT code, 5 runs (50 atoms): 165 to 885 s each on 8 vCPUs (AMD EPYC, Intel Xeon).", "DD-RSH-CAM band edges of the host in our DFT code (10 atoms): 30 s on 16 vCPUs (AMD EPYC).", "DD-RSH-CAM relaxation of the host's own cell in our DFT code (10 atoms): 66 s on 8 vCPUs (AMD EPYC).", "DD-RSH-CAM band edges of the host in our DFT code (10 atoms): 181 s on 8 vCPUs (Intel Xeon).", "HSE06 single point of a reference in our DFT code, 2 runs (1 to 2 atoms): 14 to 28 s each on 8 vCPUs (AMD EPYC, Intel Xeon).", "r²SCAN+rVV10 single point, with a search for lower states, in our DFT code, 2 runs (50 atoms): 43 to 66 s each on 8 vCPUs (AMD EPYC).", "r²SCAN+rVV10 single point of a reference in our DFT code, 2 runs (1 to 2 atoms): 7 to 8 s each on 8 vCPUs (Intel Xeon)."]}